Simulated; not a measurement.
{"formula": "Li6Sr3Nb2O11", "space_group": "Pmma", "property": "orbital make-up of the electronic states", "method": {"name": "r²SCAN, with Löwdin's projections of the states", "program": "our DFT code", "known_error": "In our tests on 61 crystals, our DFT code and VASP agreed within 0.05 eV on a centre and 1 point on a share nine times in ten, but another choice of orbitals often changes a share by 10 to 60% of itself, and typically moves a centre by 0.1 eV, or by 0.3 for an early metal's d and 0.7 for a metal's p."}, "notes": ["Our DFT code projects the states on free atoms' orbitals, made orthogonal by Löwdin's method, and our own script averages over energy, so counts and shares are approximate.", "A shell's centre is the mean energy of the middle 80% of its filled states, over all its element's atoms, and its marks are the means around their 10% and 90% points. Its count includes its share of the bonds, so a formally empty shell has one too.", "What a shell has below the lowest energy that is counted, as in the 2s bands of N, O and F, is left out, so its count can be short.", "Energies are from the valence-band top, and states are counted down to −12 eV. A shell may have gaps between its marks, so its centre is a mean and needn't be a level. Weight in a distant band can pull a mark far out, and the centre too.", "The shares of the highest filled and the lowest empty state are means over any states that are degenerate with them. Those within 0.3 eV can differ, since a flatter band nearby can outweigh that state.", "The rest of the states lies in shells that aren't named, such as most elements' outer s, or in no orbital, as between the atoms. Most metals' empty p shells aren't projected on, so their neighbours' counts and shares take in part of that weight.", "The empty d shell of Sr is projected on for the shares, and not for the counts.", "The d shell of Sr is wide enough to take in part of the neighbours' states, so its weight in the filled states can be too high.", "The remaining notes are on the crystal's structure and ground state.", "In a wide-gap oxide of Ti, V, Nb, Ta, Mo or W, the gap in r²SCAN is typically 0 to 15% below the measured edge of absorption, by our tests."], "structure": {"cell": {"a": 10.56, "b": 8.325, "c": 5.815}, "sites": [["Li", "4g", 0, 0.3557, 0], ["Li", "4k", 0.25, 0.1459, 0.1498], ["Li", "4k", 0.25, 0.3153, 0.7808], ["Sr", "2e", 0.25, 0, 0.6176], ["Sr", "4h", 0, 0.2635, 0.5], ["Nb", "2a", 0, 0, 0], ["Nb", "2f", 0.25, 0.5, 0.2615], ["O", "2f", 0.25, 0.5, 0.9427], ["O", "4i", 0.1069, 0, 0.2815], ["O", "4j", 0.0604, 0.5, 0.2509], ["O", "4k", 0.25, 0.3012, 0.43], ["O", "8l", 0.1108, 0.1743, 0.8684]], "relaxed_in": "r²SCAN", "starting_structure": "a measured one from the Crystallography Open Database"}, "values": {"filled_shells": {"Nb 4d": {"electrons_per_atom": 2.6, "centre_eV": -3.41, "lower_mark_eV": -3.9, "upper_mark_eV": -2.7}, "O 2p": {"electrons_per_atom": 5.2, "centre_eV": -1.88, "lower_mark_eV": -3.6, "upper_mark_eV": -0.5}}, "shares_within_0.3_eV_of_the_valence_band_top_percent": {"O 2p": 96, "Sr 4d": 2, "the rest": 2}, "shares_within_0.3_eV_of_the_conduction_band_bottom_percent": {"Nb 4d": 67, "O 2p": 21, "Sr 4d": 4, "the rest": 7}, "shares_of_the_highest_filled_state_percent": {"O 2p": 98, "Sr 4d": 1, "the rest": 1}, "shares_of_the_lowest_empty_state_percent": {"Nb 4d": 64, "O 2p": 20, "Sr 4d": 6, "the rest": 11}}, "ground_state": {"method": "r²SCAN", "program": "our DFT code", "energy_above_hull_meV_per_atom": 0, "magnetic_order": "none"}, "run_times": {"this_property": ["Our DFT code, r²SCAN single point with density of states, 2 runs (44 atoms, 45 k-points, 420-point k-mesh for the density of states): 84 to 92 s each on 16 vCPUs (AMD EPYC).", "Of these, the runs added for the analysis of the shells (methods run: r²SCAN) used 22 vCPU-minutes.", "Of these, the runs added for the analysis of the band edges (methods run: r²SCAN) used 25 vCPU-minutes.", "A calculation may also rest on runs that weren't added for it."]}}